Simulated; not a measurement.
{"formula": "AgZnGaTe3", "space_group": "Cm", "property": "point defect", "of": {"defect": "Li on Zn's site"}, "method": {"name": "r²SCAN+rVV10 supercell at one k-point, searched from several starting structures in PBEsol, corrected for its size, and set against HSE06's band edges", "program": "VASP 6.6.1, with our DFT code for the band edges and the permittivity, and pydefect 0.10.1 for the correction", "known_error": "Twenty-four acceptors' levels were 0.26 eV from measured ones on average, and mostly too deep; formation energies were 0.5 eV off for Schottky and Frenkel pairs, nearly all in halides, and a like calculation of neutral oxygen vacancies was 0.8 eV off."}, "notes": ["Charges from +1 to −1 were calculated, in a supercell of 48 atoms whose images lie 10.7 Å apart. There, at one mean-value k-point, away from Γ, VASP relaxed eight defect structures with PBEsol, and then, with r²SCAN+rVV10, the best at each charge that the defect held. A relaxation stops, often at its first step in the second functional, once it is predicted to gain under 4 meV more in the first or 8 meV in the second, and that gain is counted. One that runs out of steps may have up to 50 meV left. The size correction (after Kumagai and Oba) uses a static permittivity of 10.5 to 11.2 by axis, from our DFT code's perturbation theory with r²SCAN. That functional gives this crystal a direct gap of only 0.53 eV, so the permittivity is a rough one, from a coarse k-mesh that avoids the points of high symmetry.", "Only the nearest neighbours are listed, so longer bonds may be left out.", "The remaining notes are on the crystal's structure and ground state.", "r²SCAN+rVV10 puts Cu's and Ag's filled d levels too high, so such a compound's gap is typically 0.6 to 1.1 eV too narrow, and can close.", "With spin–orbit coupling a gap in r²SCAN+rVV10 is usually too narrow, so it needn't be nearer the real one than the gap without."], "caution": "Some of these results are doubtful; see the notes after them.", "structure": {"cell": {"a": 14.475, "b": 4.325, "c": 6.264, "beta": 115.54}, "sites": [["Ag", "2a", 0, 0, 0], ["Zn", "2a", 0.3327, 0, 0.3272], ["Ga", "2a", 0.6645, 0, 0.6748], ["Te", "2a", 0.1719, 0, 0.4286], ["Te", "2a", 0.4971, 0, 0.7254], ["Te", "2a", 0.8269, 0, 0.0819]], "relaxed_in": "r²SCAN+rVV10", "starting_structure": "a calculated one, made by putting other elements into a structure from the Materials Project or the Crystallography Open Database and relaxing it with the learned potential PET-OMat"}, "values": {"host_band_gap_eV": 0.98, "stable_charges": [0, -1], "transition_levels": [{"charges": "0/-1", "above_valence_band_eV": 0.03, "below_conduction_band_eV": 0.94, "kind": "shallow acceptor"}], "formation_energy_with_fermi_level_at_valence_band_top_eV": {"0": 0.38, "-1": 0.41}, "formation_energy_with_fermi_level_in_mid_gap_eV": -0.08, "growth_for_these_energies": {"favours_the_defect": "most", "chemical_potentials_from_elements_at_0_K_eV": {"Li": -1.78, "Zn": -1.07}, "in_equilibrium_with": ["the phases into which the crystal would decompose, in its place", "elemental Te", "solid ZnTe from the Materials Project", "solid AgGaTe₂ from the Materials Project", "solid Ag₂Te from the Materials Project", "solid LiAgGa₂Te₄ from OQMD"]}}, "ground_state": {"method": "r²SCAN+rVV10", "program": "our DFT code", "energy_above_hull_meV_per_atom": 17, "magnetic_order": "none"}, "notes_on_the_results": {"notes": ["Aligned by the mean electrostatic potential, HSE06's valence-band top lies 0.27 eV below r²SCAN+rVV10's, and its conduction-band bottom 0.22 eV above r²SCAN+rVV10's, whose gap is 0.49 eV with the supercell's settings. These values leave out spin–orbit coupling, which narrows the ground state's gap by 0.11 eV. Unless it is said below, a deep level stays put while those edges move, so its depth changes by that edge's shift.", "The level (0/−1) is shallow: no deeper state of its hole was found by a search that began in PBEsol, and a hydrogen-like model with a calculated band mass of 0.29 free-electron masses binds it by roughly 0.033 eV.", "At a charge of −1, it has 4 Te at 2.64 to 2.67 Å, where Zn had 4 Te at 2.60 to 2.66 Å.", "These energies put the crystal 17 meV per atom above its competing phases of other formulas, which is within the functional's error, so it is taken as level with them, which narrows the chemical potentials' range or fixes them.", "With the Fermi level at the valence-band top, the formation energy is 1.24 eV at a charge of +1. By these runs that charge is never stable, and in a larger cell the defect may not keep it.", "With the Fermi level less than 0.57 eV below the conduction-band bottom its energy is below zero, so it would form until it had pushed the Fermi level back."]}, "run_times": {"this_property": ["Our DFT code, r²SCAN single point, 2 runs (6 atoms): 7 s (48 k-points) and 25 s (192 k-points) on 4 vCPUs (Intel Xeon).", "Our DFT code, r²SCAN single point with band energies, 3 runs (6 atoms, 135 k-points): from 12 s (bands at 4 k-points) to 43 s (bands at 204 k-points) on 4 vCPUs (Intel Xeon 6975P-C), summing to 71 s.", "Our DFT code, HSE06 single point with band energies (6 atoms, 100 k-points, bands at 3 k-points): 87 s on 16 vCPUs (AMD EPYC).", "Our DFT code, HSE06 single point (6 atoms, 100 k-points): 37 s on 16 vCPUs (AMD EPYC 9R45).", "Our DFT code, r²SCAN DFPT permittivity and Born charges with their ground state (6 atoms, 48 k-points): 2.8 min on 4 vCPUs (AMD EPYC 9R45).", "Our DFT code, r²SCAN DFPT Γ-point phonons with their ground state (6 atoms, 48 k-points): 9.1 min on 4 vCPUs (AMD EPYC 9R45).", "pydefect, finite-size charge corrections, 11 runs: 2 to 3 s each on 4 vCPUs (AMD EPYC), summing to 24 s.", "Its runs, timed or not, include those on the perfect crystal, and any on an element, but not those behind its hull of competing phases."]}}